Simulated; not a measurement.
{"formula": "AgFeO2", "space_group": "C2/c", "property": "band gap and magnetic moments under pressure", "method": {"name": "r²SCAN+U (U = 2.5 eV on Fe), from cells of slightly less and more volume with the shape and atoms relaxed, at 0 K", "program": "dft", "known_error": "In our tests of r²SCAN on nine mostly stiff crystals without moments, the gap's dE/d ln V was on average 1.0 eV from the measured one and its dE/dP 7 meV per GPa, though a soft crystal's error per GPa can be many times that, and those tests say nothing of a magnet's slopes."}, "notes": ["The remaining notes are on the crystal's structure and ground state.", "A non-collinear magnetic order, of which none was calculated, may be lower.", "In our tests on oxides, the gap in r²SCAN with a U missed measured ones by 0.5 eV on average, and was about as often too wide as too narrow.", "r²SCAN+U can choose the wrong magnetic order, or give one to a crystal that really has none."], "caution": "Some of these results are doubtful; see the notes after them.", "values": {"gap_slope_with_pressure_meV_per_GPa": null, "gap_slope_with_log_volume_eV": null, "least_direct_gap_slope_with_log_volume_eV": null, "log_moment_slope_with_log_volume": 0.06, "hydrostatic_bulk_modulus_GPa": 143}, "structure": {"cell": {"a": 12.737, "b": 3, "c": 5.426, "beta": 108.12}, "sites": [["Ag", "4a", 0, 0, 0], ["Fe", "4c", 0.25, 0.25, 0], ["O", "8f", 0.1654, 0.2414, 0.6073]], "relaxed_in": "r²SCAN+U (U = 2.5 eV on Fe)", "starting_structure": "a calculated one from the Alexandria database"}, "ground_state": {"method": "r²SCAN+U", "program": "dft", "energy_above_hull_meV_per_atom": 54, "band_gap_eV": 1.32, "magnetic_order": "antiferromagnetic"}, "notes_on_the_results": {"notes": ["With 2% less and more volume (steps of 0.02 in ln V), and the shape and atoms relaxed, in the same magnetic order, the pressure changes by +2.99 and −2.75 GPa, which is a bulk modulus of 143 GPa. Each 1% of volume changes a by 0.17%, b by 0.40% and c by 0.36%, and the angles too.", "The r²SCAN+U gap changes by −14 meV when squeezed and by +4 meV when stretched. Those make no single slope. The squeezed side alone gives a dE/d ln V of 0.68 eV and the stretched side 0.18, and neither counts as a result.", "The least direct gap changes by −21 meV when squeezed and by +11 meV when stretched. Those make no single slope. The squeezed side alone gives a dE/d ln V of 1.03 eV and the stretched side 0.54, and neither counts as a result.", "The integral of the spin density's size, which is 1.19 μB per atom, changes by −0.13% when squeezed and by +0.12% when stretched, so d ln m/d ln V is 0.06.", "The remaining notes are on the crystal's structure and ground state.", "The crystal lies 54 meV per atom above another structure of this formula, a measured one (COD 4331398) in space group R-3m."]}, "run_times": {"this_property": ["r²SCAN+U relaxation in a fixed cell, 9 runs (16 atoms, 225 k-points, spin-polarised): from 27 s (1 step) to 76 s (5 steps) on 16 vCPUs (Intel Xeon), summing to 8.1 min.", "r²SCAN+U single point with band energies, 3 runs (16 atoms, 225 k-points, spin-polarised): from 33 s to 49 s (both of those: bands at 64 k-points) on 16 vCPUs (Intel Xeon), summing to 2.0 min.", "Together these used 2.7 vCPU-hours."]}}